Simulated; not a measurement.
{"formula": "Nd2Te3", "space_group": "Pnma", "property": "relaxed structure and ground state", "method": {"name": "PBE+D3", "program": "our DFT code", "in_general": "The crystal is relaxed with density functional theory in our DFT code, a plane-wave PAW code, using PBE+D3, with spin. That is PBE, a GGA functional, with the D3(BJ) correction for dispersion forces. DFT starts from a learned potential's guess (PET-MAD or PET-OMat) where that lies near the starting structure, and from the starting structure too where the guess goes far. A few collinear magnetic orders are tried wherever a moment survives, and the relaxation keeps the starting symmetry unless such an order lowers it. All this is at 0 K, for perfectly ordered crystals, without zero-point energy, spin–orbit coupling or a Hubbard U.", "caveats": ["Holding 4f in the core can leave false steps in formation energy against La and Lu, which keep it in the valence. We haven't measured them in PBE+D3. A frozen 4f shell overstates the lanthanides' contraction. In our r²SCAN tests against measured cells, insulators' volumes were typically 2% too large with Pr or Nd and 1 to 2% too small with Dy to Tm, against 0.5% too large with Y, La or Lu.", "Our PAW files hold the 4f electrons of Nd in the core, as those of a trivalent ion, so its 4f moments and levels are left out unless a method treats that shell by name."]}, "notes": ["Nd is calculated as trivalent, with its 4f electrons held in the core, so their moment and levels are left out. Its PAW file is pslibrary's, regenerated by Quantum ESPRESSO 7.5's atomic code with an added f projector that was set by agreement with VASP.", "Holding 4f in the core can leave false steps in formation energy against La and Lu, which keep it in the valence. We haven't measured them in PBE+D3. A frozen 4f shell overstates the lanthanides' contraction. In our r²SCAN tests against measured cells, insulators' volumes were typically 2% too large with Pr or Nd and 1 to 2% too small with Dy to Tm, against 0.5% too large with Y, La or Lu."], "structure": {"cell": {"a": 12.238, "b": 4.372, "c": 11.806}, "sites": [["Nd", "4c", 0.0178, 0.25, 0.1874], ["Nd", "4c", 0.1974, 0.25, 0.4969], ["Te", "4c", 0.1199, 0.25, 0.9415], ["Te", "4c", 0.2747, 0.25, 0.2004], ["Te", "4c", 0.4582, 0.25, 0.8782]], "relaxed_in": "PBE+D3", "starting_structure": "a measured one from the Crystallography Open Database", "before_relaxation": {"space_group": "Pnma", "cell": {"a": 12.186, "b": 4.387, "c": 11.869}, "sites": [["Nd", "4c", 0.0153, 0.25, 0.1876], ["Nd", "4c", 0.196, 0.25, 0.4993], ["Te", "4c", 0.1196, 0.25, 0.9431], ["Te", "4c", 0.274, 0.25, 0.2], ["Te", "4c", 0.4562, 0.25, 0.8764]]}}, "values": {"volume_Å3_per_atom": 31.59, "density_g_per_cm3": 7.06, "formation_energy_eV_per_atom": -1.487, "band_gap_eV": 0.0, "magnetic_order_without_4f_moments": "none"}, "measured": ["Measured at 153 K: a = 12.186 Å, b = 4.387 Å and c = 11.869 Å (Ijjaali and Ibers, Acta Crystallographica C, 2002; COD 2012921). The relaxed volume is 0.5% smaller. In the measured cell, the relaxed fractional coordinates put every atom within 0.04 Å of its measured place."], "notes_on_the_results": {"notes": ["Relaxed Nd₂Te₃: space group Pnma, 20 atoms in the primitive cell, 31.59 Å³ per atom, 7.06 g/cm³", "Neighbours: Nd1 has 7 Te (5 at 3.15, 1 at 3.16 and 1 at 3.26 Å). Nd2 has 8 Te at 3.19 to 3.63 Å. Te1 has 5 Nd (2 at 3.15, 1 at 3.16 and 2 at 3.19 Å). Te2 has 5 Nd at 3.15 to 3.63 Å. Te3 has 5 Nd (2 at 3.15, 2 at 3.22 and 1 at 3.28 Å).", "Formation energy: −1.487 eV per atom, from double hcp Nd (space group P6_3/mmc) and trigonal Te (space group P3_121).", "Magnetism: no moments. No lower state came from starting with parallel spins. Nd's 4f moment is left out, since its 4f electrons are held in the core.", "Band gap (PBE+D3): none, as the valence and conduction bands overlap, by at least 0.03 eV. The density of states at the Fermi level, averaged over about 0.1 eV, is 0.05 per eV per atom."]}, "run_times": {"this_calculation": ["The learned potential PET-OMat, first guess at the structure, which DFT may not use (20 atoms): 19 s on 4 vCPUs (Intel Xeon).", "Our DFT code, PBE+D3 single point, 4 runs (20 atoms): from 20 s (48 k-points, light settings) to 73 s (48 k-points, spin-polarised, light settings) on 4 vCPUs (AMD EPYC), summing to 2.9 min.", "Our DFT code, PBE+D3 single point (20 atoms, 144 k-points): 26 s on 16 vCPUs (Intel Xeon).", "Our DFT code, PBE+D3 relaxation (20 atoms, 84 k-points, 5 steps): 69 s on 16 vCPUs (Intel Xeon).", "Our DFT code, PBE+D3 single point with band energies, 3 runs (20 atoms, 84 k-points): from 20 s (bands at 22 k-points) to 34 s (bands at 30 k-points) on 16 vCPUs, summing to 88 s.", "s-dftd3, D3 dispersion energies at several volumes (20 atoms): 1 s on 4 vCPUs (Intel Xeon).", "Together these used 62 vCPU-minutes."]}}